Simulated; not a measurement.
{"formula": "RbPbNbS4", "space_group": "P2_1/m", "property": "band gap", "method": {"name": "HSE06, without phonons or spin–orbit coupling, but for the values that name the coupling", "program": "dft", "known_error": "In our tests on 56 compounds of Tl, Pb or Bi, HSE06 without spin–orbit coupling missed the measured gap by 0.5 eV on average, and was usually too wide."}, "notes": ["HSE06's band edges were sought on its k-mesh, at points where the ground state's bands lie at or near their edges, and where its own levels pointed to a narrower gap. So a place that symmetry doesn't fix is usually taken from those bands, and is only rough.", "The change that spin–orbit coupling makes to the gap is from HSE06 made self-consistent with it.", "In our tests on 16 gaps under 4 eV, HSE06 with the coupling was 0.2 eV narrower than measured on average, and it can be 1 eV narrower in an ionic crystal.", "Coordinates of k are in the reciprocal axes of the conventional cell."], "structure": {"cell": {"a": 6.954, "b": 6.946, "c": 8.856, "beta": 107.42}, "sites": [["Rb", "2e", 0.2289, 0.25, 0.4363], ["Pb", "2e", 0.2588, 0.25, 0.9449], ["Nb", "2e", 0.7134, 0.25, 0.8177], ["S", "2e", 0.9086, 0.25, 0.6522], ["S", "2e", 0.9162, 0.25, 0.0719], ["S", "4f", 0.4999, 0.0064, 0.2225]], "relaxed_in": "r²SCAN+rVV10", "starting_structure": "a calculated one from the Alexandria database"}, "values": {"band_gap_eV": 2.94, "gap_type": "indirect", "valence_top_at": "near k = (0.5, 0.39, −0.01)", "conduction_bottom_at": "zone-boundary point k = (0.5, 0, −0.5)", "least_direct_gap_eV": 3.11, "least_direct_gap_at": "near k = (0.53, 0.26, −0.14)", "band_gap_with_spin_orbit_eV": 2.76, "least_direct_gap_with_spin_orbit_eV": 2.91}, "ground_state": {"method": "r²SCAN+rVV10", "program": "dft", "energy_above_hull_meV_per_atom": 24, "band_gap_eV": 2.39, "band_gap_with_spin_orbit_eV": 2.24, "magnetic_order": "none"}, "run_times": {"this_property": ["HSE06 single point with band energies, 2 runs (14 atoms): 16 s (12 k-points, bands at 5 k-points) and 30 s (24 k-points, bands at 7 k-points) on 16 vCPUs (Intel Xeon).", "HSE06+SOC single point with band energies (14 atoms, 12 k-points, bands at 5 k-points): 2.7 min on 16 vCPUs (Intel Xeon).", "Together these used 56 vCPU-minutes."]}}